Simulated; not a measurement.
{"formula": "Pr2O2(CO3)", "space_group": "Cmcm", "property": "relaxed structure and formation energy", "method": {"name": "r²SCAN", "program": "our DFT code", "known_error": "On compounds of trivalent lanthanides with 4f in the core in our tests, it missed measured volumes by 1.5% and five formation enthalpies by 0.1 eV per atom on average. Its competing phases and elements may have used any of our builds. Put on one zero, their energies agreed within 0.13 meV per atom in nine of ten, but about one magnetic run in fifty ended in another state."}, "notes": ["A learned potential took the relaxation's first steps, and DFT finished it. No distortion of lower symmetry was looked for, except any that an order of spins or orbitals brings, so the crystal may be unstable against one.", "The hull is built from a list of measured and predicted phases of these elements, in the same method. Most of those were relaxed by a learned potential and then loosely by DFT, which in a few left the potential's cell as it was.", "A label such as O1 counts that element's sites, in the structure's order.", "The formation energy is relative to double hcp Pr, graphite and O₂ molecules.", "Pr is calculated as trivalent, with its 4f electrons held in the core, so their moment and levels are left out. Its PAW file is pslibrary's, regenerated with an added f projector that was set by agreement with VASP.", "Holding 4f in the core leaves false steps in formation energy from one lanthanide to the next. In our tests against measurement, and relative to La₂O₃, the sesquioxides in plain r²SCAN are bound too weakly by 0.4 eV for each Pr, 0.25 for Nd and 0.1 for Sm, and too strongly by up to 0.1 for Tb to Er and 0.2 for Tm. Gd's and Lu's, with 4f in the valence, are 0.15 and 0.2 too weak on that scale. The steps are smaller in alloys. The energy above the hull mostly cancels these steps. A frozen 4f shell overstates the lanthanides' contraction. In our r²SCAN tests against measured cells, insulators' volumes were typically 2% too large with Pr or Nd and 1 to 2% too small with Dy to Tm, against 0.5% too large with Y, La or Lu. Pr's filled 4f level can really lie above the anions' bands, and narrow the gap greatly. Pr₂O₃'s measured optical gap is 3.9 eV (quoted by Boust et al., arXiv:2110.00400), while in our test HSE06 gave 5.3 with Pr's 4f shell frozen.", "The gap in r²SCAN is usually too narrow, unless a real 4f level lies inside it."], "values": {"formation_energy_eV_per_atom": -2.943, "energy_above_hull_meV_per_atom": 0, "band_gap_eV": 4.34, "gap_is_direct": true, "least_direct_gap_eV": 4.34, "density_g_per_cm3": 5.55, "volume_Å3_per_atom": 13.99, "magnetic_order_without_4f_moments": "none", "dimensions_of_bonding": 3, "is_polar": false, "nearest_neighbours_Å": {"C–O": 1.27, "Pr–O": 2.4}, "neighbours": {"Pr": "8 O at 2.40 to 2.82 Å [distorted PrO₈ cube]", "C": "3 O (1 at 1.27 and 2 at 1.29 Å)", "O1": "1 C at 1.27 Å and 2 Pr at 2.52 Å", "O2": "4 Pr (2 at 2.40, 1 at 2.42 and 1 at 2.43 Å)", "O3": "1 C at 1.29 Å and 3 Pr (2 at 2.61 and 1 at 2.82 Å)"}, "shortest_distances_of_other_pairs_Å": {"Pr–C": 3.09, "Pr–Pr": 3.81}, "lowest_mixture_of_other_formulas": [{"formula": "Pr2(CO3)3", "space_group": "I2_13", "share_of_atoms": 0.583, "formation_energy_eV_per_atom": -2.413, "structure_is_by_analogy": true}, {"formula": "Pr2O3", "space_group": "Ia-3", "share_of_atoms": 0.417, "formation_energy_eV_per_atom": -3.548, "structure_is_from": "the Materials Project"}], "energy_above_that_mixture_meV_per_atom": -57}, "structure": {"cell": {"a": 3.968, "b": 7.125, "c": 15.832}, "sites": [["Pr", "8f", 0, 0.1645, 0.0953], ["C", "4c", 0, 0.4284, 0.25], ["O", "4c", 0, 0.2497, 0.25], ["O", "8f", 0, 0.1646, 0.558], ["O", "8f", 0, 0.4856, 0.6783]], "relaxed_in": "r²SCAN", "before_relaxation": {"source": "a guess, made by putting other elements into another crystal's structure, and relaxing or resizing it with learned potentials", "space_group": "Cmcm", "cell": {"a": 3.959, "b": 7.112, "c": 15.836}, "sites": [["Pr", "8f", 0, 0.1648, 0.0948], ["C", "4c", 0, 0.4263, 0.25], ["O", "4c", 0, 0.2465, 0.25], ["O", "8f", 0, 0.1647, 0.5575], ["O", "8f", 0, 0.4877, 0.6778]]}}, "notes_on_the_results": {"notes": ["Through its 8 O, Pr shares edges with 9 Pr and 1 C, and corners with 1 Pr and 2 C. Through its 3 O, C shares edges with 2 Pr, and corners with 4 Pr.", "Another structure of this formula, one built by analogy with a form of Dy₂CO₅, in space group Ama2, lies 1 meV per atom above the crystal, which counts as a tie, and has nearly the same volume.", "The relaxed crystal is itself among the listed phases, one built by analogy with a form of Nd₂CO₅.", "No moments survive from a start with parallel spins.", "The band gap is direct, at a point near k = (0.31, 1, 0). Here k is in the reciprocal axes of the conventional cell."]}, "run_times": {"relaxation_and_ground_state": ["The learned potential PET-OMat, first guess at the structure, which DFT may not use (16 atoms): 7 s on 4 vCPUs (Intel Xeon).", "Our DFT code, r²SCAN single point, 2 runs (16 atoms): 15 s (48 k-points, spin-polarised) and 17 s (192 k-points) on 4 vCPUs (Intel Xeon).", "Our DFT code, r²SCAN relaxation (16 atoms, 48 k-points, 7 steps): 28 s on 4 vCPUs (Intel Xeon).", "Our DFT code, r²SCAN single point with band energies (16 atoms, 48 k-points, bands at 89 k-points): 7 s on 16 vCPUs (AMD EPYC).", "Our DFT code, r²SCAN single point with band energies, 2 runs (16 atoms, 48 k-points): 13 s (bands at 14 k-points) and 16 s (bands at 21 k-points) on 4 vCPUs (Intel Xeon).", "Together these used 8.3 vCPU-minutes."]}}